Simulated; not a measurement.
{"subject": "Diffusion of one Ru adatom on monolayer MoS₂ under 3% of biaxial tension", "series": ["Adatoms on monolayer MoS₂ under 3% of biaxial tension, in which the adatom changes", "Ru adatoms on monolayer MoS₂, under strain, in which the biaxial strain changes"], "substrate": "The cell has Mo₁₆S₃₂ and one adatom, in 13.07 × 13.07 Å at 60°, and is 18.6 Å high. The sheet is free-standing, with no atom held, and its unstrained r²SCAN+rVV10 lattice constant is 3.172 Å. The clean slab was relaxed in each semilocal method, also from one random shake, which found nothing lower by over 0.02 eV.", "method": {"r²SCAN+rVV10": "Plane-wave PAW in the DFT code, with a cutoff of 450 eV (the middle of a smooth one), 2 × 2 k-points centred on Γ, Gaussian smearing of 0.01 eV extrapolated to zero, and a dipole correction. Spin is collinear, with a free moment. Each site and saddle is converged to 0.03 eV/Å on DFT's own forces, and each saddle's DFT curvature along its path is negative or nearly zero, unless a doubt says otherwise. Forces had an SCF tolerance of 1e-6 eV an atom, which is looser than the default. Each energy had the default, and the program's search for lower electronic states.", "rev-vdW-DF2": "Converged in the same way at its own lattice constant (-0.1%), with a cutoff of 420 eV. Its points began at r²SCAN+rVV10's, and it had no search of its own for other sites or paths.", "PBEsol": "Converged in the same way at its own lattice constant (-1.0%), with a cutoff of 420 eV. Its points began at r²SCAN+rVV10's, and it had no search of its own for other sites or paths.", "HSE06+D3(BJ)": "Single points on r²SCAN+rVV10's structures, at 420 eV, with the search for lower electronic states. D3 has its published weights, under which its coefficients can jump along a path, so the barriers are HSE06's without it. Only each route's highest saddle was repeated.", "search": "The learned potential PET-MAD-S v1.6.0, corrected to this case's 19 r²SCAN+rVV10 points, proposed the structures. From 6 unlike places it found 3 sites and traced 3 paths between sites. Exchange with the surface's atoms isn't covered. Every energy here is DFT's, but which sites a saddle joins, and the stability of each point in other directions, rest on that corrected potential.", "left_out": "The energies have no zero-point or thermal part, and no spin–orbit coupling. The cell is neutral, and the surface has no defects but those named."}, "known_errors": ["Against 87 measured barriers on flat faces, mostly of metals, r²SCAN+rVV10's median error is 26% (0.08 eV), more often too high than too low, which misses our mark of 20%. Between cases that share an adatom or a substrate and differ by over 0.1 eV, it has the right order in 169 of 186 pairs, with a mean error of 47% of the mean difference. The measurements have errors too, and those of different laboratories sometimes differ severalfold. Only 9 of them aren't on metals (Ge(001), Si(001), TiO2(110), graphene), and there the median error is 31% (0.09 eV), or 26% in PBEsol.", "Against 26 measured adsorption energies of metal atoms, nearly all on metals, r²SCAN+rVV10's median error is 26% (0.53 eV; always guessing the measured median gives 15%), and it binds too strongly in 21. That misses our mark of 10%.", "A harder search from other starts, begun on another potential, was made for 10 random cases of this sort. It changed 1 of 8 barriers by over 0.03 eV (+0.03 eV), and 1 more had a value in only one of the searches. Rearranged structures are only met by chance, and it met one over 0.1 eV below the usual search's lowest in none of those cases. In one its lowest site was 0.4 eV (15%) higher.", "In 5 random cases on sheets, a wider cell changed barriers by a mean of 0.01 eV (2% of their mean size) and at most 0.02 eV, and adsorption energies by a mean of 0.03 eV (1% of their mean size) and at most 0.08 eV. In 1 case the larger cell gave no barrier."], "meanings": "An adsorption energy is from the clean slab and the free atom, and is negative where the atom binds. A barrier for hopping is the highest saddle on the lowest route that was found from the adatom's lowest site to a copy of it, less that site's energy. A structure counts as rearranged, and not as a site, if an atom of the slab has left its place, or if the adatom lies over 2 Å below where it would touch the slab from above (by covalent radii).", "doubts": ["Some of these results are doubtful; see the notes after them."], "energies_eV": {"barrier for hopping, in the easiest direction": {"r²SCAN+rVV10": 0.793, "rev-vdW-DF2": 0.843, "PBEsol": 0.917, "HSE06": 0.773}, "adsorption energy": {"r²SCAN+rVV10": -3.023, "rev-vdW-DF2": -3.339, "PBEsol": -3.894, "HSE06+D3(BJ)": -2.871}}, "agreement_between_methods": ["The barrier for hopping spans 0.144 eV among these 4 methods, or 17% of their mean size.", "The adsorption energy spans 1.023 eV among these 4 methods, or 31% of their mean size.", "They agree on the sign of each energy that more than one of them gives."], "rates_per_second": {"about": "At 25, 100, 250 and 400 °C, for crossing one copy of that saddle from the site that its barrier counts from, by transition-state theory with no tunnelling or recrossing. Every method takes r²SCAN+rVV10's prefactors, which treat the adatom alone, on a held slab, as a quantum harmonic oscillator. The prefactors haven't been checked against measurements, and an error of 0.1 eV in a barrier changes a rate 49-fold at 25 °C and 5.6-fold at 400 °C.", "hopping, in the easiest direction": {"prefactor": "5.3e12, 5.2e12, 5.2e12, 5.1e12 (from vibrations of 4.7, 4.7 and 5.6 THz at the site, and 4.7 and 5.1 THz across the saddle)", "r²SCAN+rVV10": "2.1e-1, 1.0e2, 1.2e5, 6.0e6", "rev-vdW-DF2": "3.0e-2, 2.1e1, 3.9e4, 2.5e6", "PBEsol": "1.7e-3, 2.1e0, 7.6e3, 7.0e5", "HSE06": "4.5e-1, 1.9e2, 1.8e5, 8.4e6", "fastest_over_slowest": "2.7e2, 88, 24, 12"}}, "routes_in_r²SCAN+rVV10": {"barrier for hopping, in the easiest direction": "Routes of this height span the whole plane. On the corrected potential one of them has 2 moves, of 1.9 and 1.9 Å, and advances by (-3.3, 0.0) Å."}, "sites_and_saddles_in_r²SCAN+rVV10": {"lowest site": {"place": "the site above Mo", "nearest_neighbours_A": "3 S at 2.27, 1 Mo at 2.65", "height_over_the_clean_slab's_outermost_atom_A": 1.18, "most_displaced_atom_of_the_slab": "S, by 0.13 Å", "adatom's_Bader_charge_e": 0.43, "adatom's_Hirshfeld_moment_muB": 1.35, "cell's_moment_muB": 2.0, "highest_filled_and_lowest_empty_level_at_the_sampled_k_points_from_the_vacuum_eV": {"r²SCAN+rVV10": [-5.09, -4.5], "HSE06+D3(BJ)": [-5.26, -4.12]}, "atoms_around_the_adatom_A": "Ru 0.00 0.00 0.00; S -1.72 0.99 -1.09; S 1.72 0.99 -1.10; S 0.00 -1.99 -1.10; Mo 0.00 0.00 -2.65; S 0.00 3.79 -1.17; S 3.28 -1.89 -1.17; S -3.28 -1.89 -1.17"}, "saddle of the hop": {"energy_over_the_lowest_site_eV": 0.793, "place": "0.5 Å from a hexagon's centre", "nearest_neighbours_A": "2 S at 2.19, 1 S at 2.65, 1 Mo at 3.02", "height_over_the_clean_slab's_outermost_atom_A": 1.23, "most_displaced_atom_of_the_slab": "S, by 0.16 Å", "adatom's_Bader_charge_e": 0.47, "adatom's_Hirshfeld_moment_muB": 1.64, "cell's_moment_muB": 2.0, "highest_filled_and_lowest_empty_level_at_the_sampled_k_points_from_the_vacuum_eV": {"r²SCAN+rVV10": [-5.17, -4.42], "HSE06+D3(BJ)": [-5.35, -4.24]}, "adatom's_rough_share_of_the_motion_along_the_path": 0.88, "atoms_around_the_adatom_A": "Ru 0.00 0.00 0.00; S -0.55 1.75 -1.21; S 1.24 -1.35 -1.21; S -2.06 -1.19 -1.16; Mo 1.16 0.67 -2.71; S 2.82 1.63 -1.21; Mo -0.43 -2.18 -2.74; Mo -2.11 0.72 -2.74"}, "other site 1": {"energy_over_the_lowest_site_eV": 0.709, "nearest_neighbours_A": "1 S at 2.12, 2 S at 2.37, 2 Mo at 2.59", "height_over_the_clean_slab's_outermost_atom_A": 0.38, "most_displaced_atom_of_the_slab": "S, by 1.11 Å, with its neighbours 1 Ru at 2.12, 1 Mo at 2.49 Å", "adatom's_Bader_charge_e": 0.25, "adatom's_Hirshfeld_moment_muB": 1.08, "cell's_moment_muB": 2.0, "highest_filled_and_lowest_empty_level_at_the_sampled_k_points_from_the_vacuum_eV": {"r²SCAN+rVV10": [-5.42, -4.82]}, "atoms_around_the_adatom_A": "Ru 0.00 0.00 0.00; S 1.80 -1.04 0.43; S -0.55 2.28 -0.31; S -2.25 -0.66 -0.31; Mo 1.09 1.38 -1.90; Mo -0.65 -1.63 -1.90; Mo -2.15 1.24 -1.90; S 1.15 -0.66 -3.18; S 2.78 2.23 -0.41; S -0.54 -3.52 -0.41; Mo 2.85 -1.65 -1.74; S -0.51 2.19 -3.45; S -2.16 -0.65 -3.45"}}, "clean_surface": {"band_edges_on_a_Γ_centred_3x3_mesh_from_the_vacuum_eV": {"r²SCAN+rVV10": [-5.96, -4.88], "HSE06+D3(BJ)": [-6.21, -4.76]}, "the_same_at_the_k_points_of_the_adatom's_runs,_which_can_miss_the_edges": {"r²SCAN+rVV10": [-5.96, -4.68], "HSE06+D3(BJ)": [-6.21, -4.53]}}, "free_atom": {"moment_muB": {"r²SCAN+rVV10": 4.0, "rev-vdW-DF2": 4.0, "PBEsol": 4.0, "HSE06+D3(BJ)": 4.0}}, "notes_on_the_results": {"doubts": ["For the saddle of the hop, the program warned in HSE06+D3(BJ) that it couldn't confirm the electronic state as the lowest."]}, "run_times": ["r²SCAN+rVV10 scan of a sheet's lattice constant in the DFT code (3 atoms): 13 s on 8 vCPUs (AMD EPYC).", "r²SCAN+rVV10 relaxation of a clean slab (48 atoms): 144 s on 16 vCPUs (AMD EPYC).", "search for sites and paths on the learned potential PET-MAD-S v1.6.0 (49 atoms): 79 s on 8 vCPUs (Intel Xeon).", "r²SCAN+rVV10 single points that steer the search in the DFT code, 4 runs (49 atoms): 109 to 139 s each on 16 vCPUs (AMD EPYC, Intel Xeon).", "search for sites and paths on the learned potential PET-MAD-S v1.6.0, corrected to the DFT points so far, 3 runs (49 atoms): 109 to 277 s each on 8 vCPUs (AMD EPYC, Intel Xeon).", "r²SCAN+rVV10 points that settle a minimum, and its search for lower states, in the DFT code, 2 runs (49 atoms): 197 to 253 s each on 16 vCPUs (AMD EPYC, Intel Xeon).", "r²SCAN+rVV10 points that settle a saddle, and its search for lower states, in the DFT code (49 atoms): 459 s on 16 vCPUs (Intel Xeon).", "r²SCAN+rVV10 single point of a clean slab, with the search for lower states, in the DFT code (48 atoms): 347 s on 16 vCPUs (Intel Xeon).", "r²SCAN+rVV10 states of a free atom in the DFT code (1 atoms): 40 s on 8 vCPUs (AMD EPYC).", "r²SCAN+rVV10 single point of a clean slab, for its band edges, in the DFT code (48 atoms): 10 s on 32 vCPUs (AMD EPYC).", "r²SCAN+rVV10 single points for the adatom's vibrations in the DFT code, 2 runs (49 atoms): 202 to 499 s each on 16 vCPUs (AMD EPYC, Intel Xeon).", "rev-vdW-DF2 scan of a sheet's lattice constant in the DFT code (3 atoms): 16 s on 8 vCPUs (AMD EPYC).", "rev-vdW-DF2 relaxation of a clean slab, 2 runs (48 atoms): 19 to 127 s each on 16 vCPUs (AMD EPYC 9755, Intel Xeon 6975P-C).", "rev-vdW-DF2 single point of a clean slab, with the search for lower states, in the DFT code (48 atoms): 40 s on 16 vCPUs (AMD EPYC).", "rev-vdW-DF2 states of a free atom in the DFT code (1 atoms): 24 s on 8 vCPUs (AMD EPYC).", "rev-vdW-DF2 points that settle a minimum, and its search for lower states, in the DFT code (49 atoms): 110 s on 16 vCPUs (Intel Xeon).", "rev-vdW-DF2 points that settle a saddle, and its search for lower states, in the DFT code (49 atoms): 190 s on 16 vCPUs (AMD EPYC).", "PBEsol scan of a sheet's lattice constant in the DFT code (3 atoms): 12 s on 8 vCPUs (AMD EPYC).", "PBEsol relaxation of a clean slab, 2 runs (48 atoms): 16 to 60 s each on 16 vCPUs (AMD EPYC 9755, Intel Xeon).", "PBEsol single point of a clean slab, with the search for lower states, in the DFT code (48 atoms): 49 s on 16 vCPUs (AMD EPYC 9755).", "PBEsol states of a free atom in the DFT code (1 atoms): 14 s on 8 vCPUs (AMD EPYC).", "PBEsol points that settle a minimum, and its search for lower states, in the DFT code (49 atoms): 144 s on 16 vCPUs (AMD EPYC 9755).", "PBEsol points that settle a saddle, and its search for lower states, in the DFT code (49 atoms): 196 s on 16 vCPUs (AMD EPYC 9755).", "HSE06+D3(BJ) single point of a clean slab, with the search for lower states, in the DFT code (48 atoms): 27 s on one H100.", "HSE06+D3(BJ) states of a free atom in the DFT code (1 atoms): 29 s on 8 vCPUs (AMD EPYC).", "HSE06+D3(BJ) single point of a clean slab, for its band edges, in the DFT code (48 atoms): 8 s on one H100.", "HSE06+D3(BJ) single points, with the search for lower states, in the DFT code (49 atoms): 84 s on one H100."]}